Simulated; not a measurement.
{"material": "amorphous Si₆₁Sr₂₁Ge₁₈ oxide", "family": "silicate glasses and oxynitrides", "design": {"base": "Si", "second": "Ge", "second_percent": 18, "third": "Sr", "third_percent": 21, "fourth": null, "fourth_percent": 0, "nitrogen": 0}, "nominal_atomic_percent": {"Ge": 6.45, "O": 64.16, "Si": 21.86, "Sr": 7.53}, "method": "One cell of this glass, which learned potentials quenched from the melt and DFT then relaxed. One cell's values scatter about the glass's. Springs kept the hot anions from pairing. So fast a quench leaves more disorder than a real glass has, and the composition may really crystallise or unmix. VASP then calculated the cells in r²SCAN+rVV10 at one k-point, without spin. A cell counts as relaxed if no force is over 0.15 eV/Å. A learned potential proposes how the ions follow a strain or a field, and directions in which it slides are pinned. That can leave one cell's modulus a fifth too high. The moduli are Voigt's averages, an upper bound. Neighbours are counted within 1.32 times the cation's usual distance to its three nearest anions, and their means are over the cations. The mean bond length averages each kind of bond's median. The formation energy is from the elements' crystals and molecules, whose runs had their own cutoff and k-meshes, with no correction. The electrons' responses are plain r²SCAN's. The spectrum is of independent electrons on a finer mesh, with the empty bands raised by HSE06's shift. Tauc's line is fitted where α is 30,000 to 200,000 per cm, and no gap is given where it ends well below the cells' lowest transitions. The index is at 633 nm, from ε∞ in a finite field, with that spectrum's dispersion.", "check_against_measurements": {"summary": "Against measurements on dense films and bulk glasses of oxides and oxynitrides, this method's mean error, and its root-mean-square error in a change, were: density 1% low and 5% (45 cases); Young's modulus 18% low and 21% (29 cases); index 1% high and 3% (34 cases); dielectric constant κ 3% low and 37% (76 cases); Tauc gap 13% low and 23% (31 cases, and 1 with no value). Over amorphous materials of all sorts, they were 1% high and 2% for 50 bond lengths, and 1% high and 13% for 53 coordination numbers. No formation energy or thermal conductivity was compared.", "properties": {"density": {"bar": "met", "least_change_taken_as_resolved": "12%"}, "Young's modulus": {"bar": "missed, with an error in a change of 21% (23% among films), against a bar of 11% and 64% for predicting no change", "least_change_taken_as_resolved": "26%"}, "refractive index": {"bar": "missed, with an error in a change of 4.1% among films, against a bar of 3.5% and 19% for predicting no change", "least_change_taken_as_resolved": "7%"}, "dielectric constant κ": {"bar": "missed, with an error in a change of 37% (45% among films), against a bar of 15% and 90% for predicting no change", "least_change_taken_as_resolved": "57%"}, "Tauc gap": {"bar": "missed, with an error in a change of 23%, against a bar of 9% and 39% for predicting no change", "least_change_taken_as_resolved": "26%"}, "mean bond length": {"bar": "missed, with an error in a change of 2.7% among films, against a bar of 2% and 22% for predicting no change", "least_change_taken_as_resolved": "4%"}, "mean coordination number": {"bar": "missed, with an error in a change of 13% (15% among films), against a bar of 10% and 69% for predicting no change", "least_change_taken_as_resolved": "17%"}}}, "atoms_in_the_cell": {"Ge": 6, "O": 64, "Si": 22, "Sr": 8}, "density_g_per_cm3": 3.18, "youngs_modulus_gpa": 64.93, "mean_coordination": 4.722, "mean_bond_length_angstrom": 1.972, "formation_energy_ev_per_atom": -2.85, "static_dielectric_constant": 6.644, "refractive_index": 1.584, "tauc_gap_ev": 5.951, "bulk_modulus_gpa": 45.82, "shear_modulus_gpa": 25.688, "electronic_dielectric_constant": 2.472, "hse06_gap_between_levels_at_gamma_ev": 5.363, "failures": [], "structure_from_the_learned_potential": {"cubic_cell_side_angstrom": 11.355, "positions_angstrom": {"Ge": [[9.468, 10.642, 6.496], [10.842, 6.874, 2.774], [4.295, 8.54, 10.982], [0.833, 5.906, 7.586], [1.044, 1.83, 8.068], [4.311, 6.811, 3.295]], "O": [[6.32, 7.864, 5.787], [7.24, 8.117, 1.884], [3.089, 5.62, 2.811], [8.408, 9.954, 9.747], [7.357, 5.953, 0.38], [0.88, 7.319, 1.75], [6.997, 0.876, 6.348], [1.328, 3.937, 1.658], [10.724, 2.509, 2.434], [8.883, 2.852, 6.271], [2.485, 8.23, 11.232], [1.337, 3.328, 4.129], [7.949, 2.639, 10.936], [8.362, 4.165, 2.036], [9.598, 0.181, 8.031], [8.085, 9.557, 6.709], [5.277, 1.499, 2.043], [4.354, 8.468, 3.015], [5.231, 2.447, 10.845], [9.285, 7.09, 9.542], [0.053, 7.384, 4.384], [10.919, 5.095, 3.344], [1.944, 9.05, 8.239], [3.815, 8.078, 6.752], [2.65, 2.505, 8.403], [5.384, 6.137, 7.422], [8.271, 10.492, 1.886], [0.634, 2.443, 6.48], [0.016, 2.272, 9.328], [9.88, 8.564, 2.734], [0.288, 6.878, 10.666], [1.405, 4.922, 6.279], [4.606, 1.12, 7.293], [7.361, 4.776, 8.248], [4.962, 3.656, 7.744], [9.252, 0.428, 5.219], [2.187, 10.986, 10.0], [9.603, 6.464, 1.564], [6.786, 1.821, 8.76], [11.119, 9.914, 9.426], [11.103, 5.168, 8.761], [5.054, 7.188, 0.504], [5.822, 5.984, 2.651], [3.916, 3.615, 1.396], [2.289, 6.491, 8.343], [10.683, 9.501, 5.954], [11.208, 7.189, 6.97], [9.987, 0.349, 10.876], [8.99, 7.43, 5.462], [6.452, 4.443, 5.666], [4.009, 10.171, 0.39], [2.495, 5.655, 0.234], [6.108, 9.097, 10.629], [1.319, 10.883, 1.091], [3.222, 2.958, 5.868], [7.55, 2.185, 4.082], [4.242, 8.057, 9.283], [1.12, 0.111, 7.708], [9.724, 4.868, 10.944], [4.362, 6.255, 4.958], [6.67, 0.3, 10.907], [6.174, 10.699, 8.481], [7.661, 9.286, 4.104], [3.085, 1.274, 0.465]], "Si": [[2.624, 11.051, 0.216], [10.596, 7.898, 5.669], [7.744, 8.519, 5.522], [0.294, 3.695, 2.928], [4.96, 7.09, 6.193], [1.564, 6.983, 0.293], [8.359, 9.095, 2.628], [6.153, 4.657, 7.223], [6.687, 1.886, 10.4], [8.171, 1.668, 5.481], [6.396, 6.831, 1.368], [1.635, 3.429, 5.694], [1.251, 10.339, 8.849], [10.384, 6.077, 9.979], [2.746, 4.72, 1.522], [9.757, 10.878, 9.538], [3.871, 2.569, 7.353], [4.42, 2.141, 0.856], [6.833, 10.352, 9.943], [3.063, 7.913, 8.18], [8.772, 5.211, 0.926], [6.138, 0.767, 7.69]], "Sr": [[9.127, 3.176, 8.712], [6.988, 6.921, 9.351], [10.817, 9.499, 0.656], [5.314, 3.392, 3.835], [5.656, 10.386, 2.239], [8.485, 1.676, 1.809], [8.625, 4.535, 4.532], [0.446, 1.874, 0.279]]}}, "structure_relaxed_by_dft": {"cubic_cell_side_angstrom": 11.321, "positions_angstrom": {"Ge": [[9.46, 10.602, 6.499], [10.81, 6.865, 2.787], [4.287, 8.543, 10.984], [0.856, 5.849, 7.577], [1.041, 1.777, 8.007], [4.276, 6.815, 3.295]], "O": [[6.32, 7.799, 5.783], [7.206, 8.088, 1.91], [3.056, 5.64, 2.771], [8.398, 9.923, 9.761], [7.318, 5.93, 0.39], [0.862, 7.313, 1.736], [6.968, 0.804, 6.291], [1.308, 3.963, 1.618], [10.681, 2.508, 2.416], [8.837, 2.817, 6.241], [2.471, 8.257, 11.215], [1.368, 3.304, 4.071], [7.925, 2.689, 10.867], [8.296, 4.143, 2.048], [9.57, 0.187, 8.029], [8.08, 9.508, 6.726], [5.272, 1.546, 1.991], [4.333, 8.477, 3.028], [5.212, 2.474, 10.747], [9.213, 7.029, 9.473], [0.101, 7.372, 4.386], [10.891, 5.081, 3.35], [1.898, 8.95, 8.256], [3.824, 8.091, 6.751], [2.637, 2.476, 8.359], [5.332, 6.094, 7.411], [8.238, 10.462, 1.888], [0.641, 2.365, 6.404], [0.006, 2.222, 9.264], [9.839, 8.537, 2.772], [0.26, 6.913, 10.607], [1.36, 4.859, 6.243], [4.59, 1.073, 7.263], [7.348, 4.763, 8.206], [4.966, 3.607, 7.708], [9.244, 0.399, 5.197], [2.236, 10.941, 9.949], [9.55, 6.442, 1.596], [6.792, 1.792, 8.692], [11.096, 9.914, 9.456], [11.089, 5.124, 8.762], [5.01, 7.17, 0.544], [5.795, 5.966, 2.677], [3.905, 3.655, 1.34], [2.343, 6.411, 8.293], [10.688, 9.465, 5.982], [11.182, 7.128, 6.974], [9.927, 0.387, 10.885], [8.991, 7.402, 5.442], [6.433, 4.446, 5.625], [4.008, 10.177, 0.442], [2.469, 5.674, 0.179], [6.091, 9.078, 10.644], [1.302, 10.91, 1.064], [3.225, 2.923, 5.832], [7.515, 2.141, 4.044], [4.234, 8.025, 9.287], [1.128, 0.054, 7.663], [9.713, 4.858, 10.942], [4.307, 6.247, 4.956], [6.669, 0.335, 10.87], [6.162, 10.634, 8.474], [7.625, 9.268, 4.122], [3.069, 1.316, 0.428]], "Si": [[2.627, 11.049, 0.211], [10.6, 7.865, 5.673], [7.735, 8.479, 5.531], [0.298, 3.689, 2.902], [4.937, 7.065, 6.189], [1.538, 7.006, 0.27], [8.318, 9.07, 2.644], [6.133, 4.632, 7.188], [6.675, 1.909, 10.329], [8.14, 1.624, 5.44], [6.363, 6.808, 1.385], [1.64, 3.38, 5.643], [1.259, 10.28, 8.837], [10.341, 6.059, 9.945], [2.724, 4.749, 1.473], [9.729, 10.868, 9.545], [3.867, 2.53, 7.315], [4.407, 2.181, 0.801], [6.823, 10.323, 9.947], [3.068, 7.867, 8.172], [8.733, 5.189, 0.939], [6.127, 0.718, 7.65]], "Sr": [[9.115, 3.176, 8.656], [6.919, 6.877, 9.335], [10.764, 9.534, 0.728], [5.357, 3.456, 3.728], [5.622, 10.416, 2.354], [8.453, 1.661, 1.763], [8.621, 4.517, 4.526], [0.441, 1.909, 0.255]]}}, "run_times": ["melt and quench on the learned potential PET-MAD-S 1.6 (with VASP's single points, to correct its pressure), 6 runs (100 to 101 atoms): 5,412 to 9,518 s each on 4 vCPUs (AMD EPYC).", "r²SCAN+rVV10 relaxation in VASP, 6 runs (100 to 101 atoms): 281 to 3,084 s each on 16 vCPUs (AMD EPYC, Intel Xeon).", "r²SCAN response to a field in VASP, 4 runs (100 to 101 atoms): 821 to 1,958 s each on 16 vCPUs (AMD EPYC, Intel Xeon).", "r²SCAN+rVV10 force constants in VASP, 4 runs (100 to 101 atoms): 883 to 1,599 s each on 16 vCPUs (AMD EPYC, Intel Xeon).", "r²SCAN+rVV10 elastic constants in VASP, 5 runs (100 to 101 atoms): 788 to 1,385 s each on 16 vCPUs (AMD EPYC).", "HSE06 levels in VASP, 4 runs (100 to 101 atoms): 141 to 215 s each on 16 vCPUs (AMD EPYC).", "r²SCAN optical spectrum in VASP, 4 runs (100 to 101 atoms): 395 to 768 s each on 16 vCPUs (AMD EPYC).", "r²SCAN response to a field in VASP (again, by damped steps, as the Born charges had missed their sum rule), 3 runs (100 to 101 atoms): 2,199 to 8,484 s each on 16 vCPUs (AMD EPYC).", "r²SCAN+rVV10 elastic constants in VASP, with no result: 982 s on 16 vCPUs (AMD EPYC)."]}